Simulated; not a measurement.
{"formula": "LaAuSn", "space_group": "P6_3mc", "property": "surface energy and work function", "of": {"face": "(1 0 -1 0)", "termination": "AuSn, with 2 La at 1.37 Å beneath it as cut"}, "method": {"name": "r²SCAN on a slab", "program": "dft", "known_error": "In our r²SCAN tests, work functions were 0.2 eV too low on average and up to 0.7 (37 faces of 16 crystals), and five elements' mean surface energies within 21% of measurement; compounds' are untested."}, "notes": ["The surface stress is rough: in our test on one face of a metal, it went from 0.8 to 1.9 N/m with the mesh and the thickness.", "The slab is bare and stoichiometric. A learned potential (PET-OMat) chose its cut and starting positions, from which r²SCAN relaxed it. A reconstruction may have been missed, and no other thickness was tried.", "The values leave out spin–orbit coupling."], "caution": "Some of these results are doubtful; see the notes after them.", "values": {"surface_energy_J_per_m2": 1.18, "work_function_eV": 4.14, "tensile_surface_stress_averaged_over_directions_N_per_m": 0.2, "outer_atoms_move_out_from_slab_middle_A": {"Au": -0.27, "Sn": 0.05}}, "structure": {"cell": {"a": 4.759, "c": 8.074}, "sites": [["La", "2a", 0, 0, 0], ["Au", "2b", "1/3", "2/3", 0.2037], ["Sn", "2b", "1/3", "2/3", 0.7754]], "relaxed_in": "r²SCAN", "starting_structure": "a calculated one from the Materials Project", "slab": {"atoms": 24, "thickness_A": 16.5, "surface_cell": {"a": 4.76, "b": 8.07, "gamma": 90.0}}}, "ground_state": {"method": "r²SCAN", "program": "dft", "energy_above_hull_meV_per_atom": 0, "magnetic_order": "none"}, "notes_on_the_results": {"notes": ["The cut breaks 10.4 Au–Sn (2.81 Å), 10.4 La–Au (3.20 to 3.64 Å) and 10.4 La–Sn (3.29 to 3.53 Å) bonds per nm², for the two new faces together.", "Another cut of this face, which the learned potential puts about as low or lower, wasn't calculated to the end or failed a check.", "The remaining notes are on the crystal's structure and ground state.", "The ground state's bands, in r²SCAN, touch or overlap only slightly, and that functional can close a real gap.", "Spin–orbit coupling takes the ground state's density of states at the Fermi level from 0.11 to 0.08 per eV per atom."]}, "run_times": {"this_property": ["The learned potential PET-OMat, first guess at the structure, which DFT may not use (6 atoms): 8 s on 4 vCPUs (AMD EPYC).", "The learned potential PET-OMat, screening and relaxations of candidate slabs, 3 runs (at most 112 atoms): from 26 s (1 face) to 3.2 min (12 faces) on 16 vCPUs (AMD EPYC), summing to 4.4 min.", "r²SCAN relaxation in a fixed cell, 6 runs (cell with vacuum): from 41 s (12 atoms, 64 k-points, 6 steps) to 15 min (60 atoms, 16 k-points, 6 steps) on 16 vCPUs (Intel Xeon), summing to 29 min.", "r²SCAN single point, 7 runs: from 33 s (12 atoms, 756 k-points) to 10 min (60 atoms, 30 k-points, cell with vacuum) on 16 vCPUs, summing to 17 min.", "r²SCAN single point, 4 runs: from 33 s (6 atoms, 1,296 k-points) to 4.3 min (6 atoms, 1,380 k-points) on 4 vCPUs (Intel Xeon), summing to 8.2 min.", "Together these used 14 vCPU-hours.", "These runs were for 6 cuts of its faces together."]}}